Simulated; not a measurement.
{"formula": "Ba2NBr", "space_group": "R3m", "property": "relaxed structure and formation energy", "method": {"name": "r²SCAN+rVV10", "program": "dft"}, "notes": ["A learned potential took the relaxation's first steps, and DFT finished it. No distortion of lower symmetry was looked for, except any that an order of spins or orbitals brings, so the crystal may be unstable against one.", "The hull is built from a list of measured and predicted phases of these elements, in the same method. Most of those were relaxed by a learned potential and then loosely by DFT, which in a few left the potential's cell as it was.", "A label such as Ba1 counts that element's sites, in the structure's order.", "The formation energy is relative to bcc Ba, N₂ molecules and solid Br₂.", "The gap in r²SCAN+rVV10 is typically 20 to 30% too narrow, by our tests."], "structure": {"cell": {"a": 4.067, "c": 23.817}, "sites": [["Ba", "3a", 0, 0, 0], ["Ba", "3a", 0, 0, 0.2094], ["N", "3a", 0, 0, 0.6052], ["Br", "3a", 0, 0, 0.4383]], "relaxed_in": "r²SCAN+rVV10", "before_relaxation": {"source": "a calculated one from the Alexandria database", "space_group": "R3m", "cell": {"a": 4.153, "c": 24.115}, "sites": [["Ba", "3a", 0, 0, 0], ["Ba", "3a", 0, 0, 0.2099], ["N", "3a", 0, 0, 0.6054], ["Br", "3a", 0, 0, 0.4383]]}}, "values": {"formation_energy_eV_per_atom": -1.495, "energy_above_hull_meV_per_atom": 6, "cohesive_energy_eV_per_atom": 4.18, "band_gap_eV": 1.58, "gap_is_direct": true, "least_direct_gap_eV": 1.58, "density_g_per_cm3": 5.38, "volume_Å3_per_atom": 28.42, "magnetic_order": "none", "dimensions_of_bonding": 3, "is_polar": true, "nearest_neighbours_Å": {"Ba–N": 2.77, "Ba–Br": 3.42}, "neighbours": {"Ba1": "3 N at 2.77 Å and 3 Br at 3.43 Å [BaN₃Br₃ octahedron, angles 73 to 95°]", "Ba2": "3 N at 2.78 Å and 3 Br at 3.42 Å [BaN₃Br₃ trigonal prism]", "N": "6 Ba (3 at 2.77 and 3 at 2.78 Å)", "Br": "6 Ba (3 at 3.42 and 3 at 3.43 Å)"}, "shortest_distances_of_other_pairs_Å": {"Ba–Ba": 3.77}, "lowest_mixture_of_other_formulas": [{"formula": "Ba4N2Br", "space_group": "R-3m", "share_of_atoms": 0.525, "formation_energy_eV_per_atom": -1.124, "structure_is_from": "Alexandria"}, {"formula": "Ba3NBr3", "space_group": "C2/m", "share_of_atoms": 0.35, "formation_energy_eV_per_atom": -1.942, "structure_is_from": "OQMD"}, {"formula": "Ba2N2Br", "space_group": "C2/c", "share_of_atoms": 0.125, "formation_energy_eV_per_atom": -1.385, "structure_is_from": "Alexandria"}], "energy_above_that_mixture_meV_per_atom": -52}, "notes_on_the_results": {"notes": ["Through its 3 N and 3 Br, each Ba shares a face with 1 Ba, edges with 9 Ba, and corners with 9 Ba (Ba–N/Br–Ba 140 to 180°).", "The crystal lies 6 meV per atom above another structure of this formula, one from our own calculations in space group P-3m1. That structure has a formation energy of −1.501 eV per atom and 28.0 Å³ per atom, and is listed with 4 atoms in its primitive cell. On its own mesh of k-points, that structure's gap is 1.7 eV in r²SCAN+rVV10.", "Another structure of this formula, one from the Materials Project in space group R-3m, lies 1 meV per atom above the crystal, which counts as a tie, and has nearly the same volume.", "No moments survive from a start with parallel spins.", "The band gap is direct, at the zone-boundary point k = (0, 0.5, 1). Here k is in the reciprocal axes of the conventional cell."], "on_the_method": {"known_error": "On compounds with a large volume per atom in our tests, it missed measured formation enthalpies by 0.06 eV per atom and volumes by 1.7% on average. Its competing phases and elements may have used any of our builds. Put on one zero, their energies agreed within 0.13 meV per atom in nine of ten, but about one magnetic run in fifty ended in another state."}}, "run_times": {"relaxation_and_ground_state": ["The learned potential PET-MAD, first guess at the structure, which DFT may not use (4 atoms): 13 s on 4 vCPUs (Intel Xeon).", "r²SCAN+rVV10 single point, 2 runs (4 atoms): 8 s (100 k-points, spin-polarised) and 10 s (392 k-points) on 4 vCPUs (Intel Xeon).", "r²SCAN+rVV10 relaxation (4 atoms, 100 k-points, 5 steps): 11 s on 4 vCPUs (Intel Xeon).", "r²SCAN+rVV10 single point with band energies, 2 runs (4 atoms, 100 k-points): 7 s (bands at 16 k-points) and 9 s (bands at 68 k-points) on 4 vCPUs (Intel Xeon).", "Together these used 3.9 vCPU-minutes."]}}